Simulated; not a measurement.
{"formula": "Ba3(BO3)P", "space_group": "P6_3/mmc", "property": "point defect", "of": {"defect": "K on Ba's site", "site": ["Ba", "4f", "1/3", "2/3", 0.5989]}, "method": {"name": "DD-RSH-CAM supercell at one k-point, with the atoms held where r²SCAN left them after a search in PBEsol, and corrected for its size", "program": "VASP 6.6.1, with our DFT code for the band gap and the permittivities, and pydefect 0.10.1 for the correction", "known_error": "Four deep acceptors' levels were 0.4 to 1.2 eV deeper than measured."}, "notes": ["Charges from +1 to −1 were calculated, in a supercell of 48 atoms whose images lie 9.6 Å apart. There, at one mean-value k-point, away from Γ, VASP relaxed nine defect structures with PBEsol, and then, with r²SCAN, the best at each charge that the defect held. A relaxation stops, often at its first step in the second functional, once it is predicted to gain under 4 meV more in the first or 8 meV in the second, and that gain is counted. One that runs out of steps may have up to 50 meV left. The size correction (after Kumagai and Oba) uses a static permittivity of 14.5 to 15.4 by axis. Of two sites it is on the one that is lowest at a charge of −1, by 0.38 eV in PBEsol. Its other charges were started only there, and on another site its levels may differ.", "Only the nearest neighbours are listed, so longer bonds may be left out.", "In our tests on nine oxides of Zn, Cd or main-group metals, DD-RSH-CAM's gap was always wider than the measured one, by 0.7 eV on average. So this gap may be too wide, and levels may lie nearer one edge or both than is given.", "The remaining notes are on the crystal's structure and ground state.", "The gap in r²SCAN is typically 20 to 30% too narrow, by our tests."], "values": {"host_band_gap_eV": 2.88, "stable_charges": [0, -1], "further_charges_may_be_stable": true, "transition_levels": [{"charges": "0/-1", "above_valence_band_eV": 0.35, "below_conduction_band_eV": 2.53}]}, "structure": {"cell": {"a": 5.515, "c": 13.615}, "sites": [["Ba", "2b", 0, 0, 0.25], ["Ba", "4f", "1/3", "2/3", 0.5989], ["B", "2c", "1/3", "2/3", 0.25], ["P", "2a", 0, 0, 0], ["O", "6h", 0.4785, 0.957, 0.25]], "relaxed_in": "r²SCAN", "starting_structure": "a measured one from the Crystallography Open Database"}, "ground_state": {"method": "r²SCAN", "program": "our DFT code", "energy_above_hull_meV_per_atom": 0, "magnetic_order": "none"}, "notes_on_the_results": {"notes": ["VASP then ran DD-RSH-CAM on two of the defect's structures and on the perfect cell, with the atoms held. Those are the states that were stable in r²SCAN or might become so, and the hybrid hasn't tested any other charge. The valence-band top is the perfect cell's highest level, moved by r²SCAN's step from its k-point to the true top, and the gap of 2.9 eV is DD-RSH-CAM's by our DFT code. DD-RSH-CAM's share of exact exchange falls from 100% at short range to 21% at long range, which is the inverse of the crystal's electronic permittivity, and is half way between at 0.4 Å.", "As the Fermi level rises through the gap, the defect's charge goes from 0 to −1. (0/−1) lies 0.35 eV above the valence-band top and 2.53 eV below the conduction-band bottom. No positive state was found to be stable in the gap (but no starting structure put a second hole into the first one's distortion).", "Counting from the valence-band top, the study from r²SCAN's energies, in HSE06's gap of 2.3 eV, has (0/−1) at 0.24 eV. That puts (0/−1) 2.03 eV below HSE06's conduction-band bottom. That study's energy at a charge of 0 isn't plain r²SCAN's, whose self-interaction tends to spread a carrier. The trapped hole's energy is taken from its orbital, as calculated in the same structure without that carrier.", "At a charge of −1, it has 3 O at 2.81 Å and 3 P at 3.57 Å, where Ba had 3 O at 2.73 Å and 3 P at 3.46 Å. At a charge of 0, with one unpaired electron and 66% of the atoms' spin on one P, it has 3 O at 2.77 to 2.80 Å and 3 P at 3.55 to 3.60 Å, where Ba had 3 O at 2.73 Å and 3 P at 3.46 Å."]}, "run_times": {"this_property": ["Our DFT code, r²SCAN DFPT permittivity and Born charges with their ground state (16 atoms, 50 k-points, further k-points of its own for the field's response): 30 s on 16 vCPUs (AMD EPYC).", "Our DFT code, RPA@r²SCAN dielectric matrix at one q-point with its ground state (16 atoms, 4 k-points, 1,496 empty bands, 150 eV screening cutoff): 76 s on 16 vCPUs (Intel Xeon).", "Our DFT code, DD-RSH-CAM single point (16 atoms, 32 k-points): 41 s on 16 vCPUs (AMD EPYC).", "Our DFT code, DD-RSH-CAM's screened stand-in single point with band energies (16 atoms, 32 k-points, bands at 1 k-point): 53 s on 16 vCPUs (AMD EPYC).", "Our DFT code, r²SCAN single point (16 atoms, 32 k-points): 7 s on 4 vCPUs (AMD EPYC).", "Our DFT code, HSE06 single point with band energies (16 atoms, 32 k-points, bands at 1 k-point): 40 s on 16 vCPUs (AMD EPYC).", "Our DFT code, r²SCAN single point with band energies (16 atoms, 81 k-points, bands at 4 k-points): 11 s on 4 vCPUs (AMD EPYC).", "Our DFT code, r²SCAN DFPT Γ-point phonons, permittivity and Born charges with their ground state (16 atoms, 50 k-points, further k-points of its own for the field's response): 51 s on 16 vCPUs (AMD EPYC).", "pydefect, finite-size charge corrections, 13 runs: 2 to 5 s each on 4 vCPUs, summing to 33 s.", "Its runs, timed or not, include those on the perfect crystal, and the semilocal search for the defect's structures."]}}